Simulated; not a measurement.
{"formula": "BaAg2BiP", "space_group": "P4/nmm", "property": "electric field gradients and quadrupole couplings", "method": {"name": "r²SCAN+rVV10", "program": "dft", "known_error": "In our tests on 74 crystals, 83 quadrupole couplings of various elements lay typically 10% from the measured ones, and within 25% four times in five, though small ones can be far off."}, "notes": ["The gradients are for atoms at rest. Vzz is the tensor's principal value of largest size. A coupling is the size of eQVzz/h, for the isotope's tabulated quadrupole moment Q (Stone, IAEA, INDC(NDS)-0833, 2021, and for Bi arXiv:2503.19488). A site's number counts its element's sites in the structure's order. The gradients are calculated with harder PAW data than usual, which can change the gradients at elements other than Bi by about a tenth.", "Spin–orbit coupling is left out, which can move the gradients at and beside Bi. In our tests it moved some heavy elements' by next to nothing, and Bi's in Bi₂Se₃ by over half."], "caution": "Some of these results are doubtful; see the notes after them.", "values": {"sites": {"Ba": {"Vzz_1e21_V_per_m2": 3.94, "asymmetry": 0.0, "isotope": "137Ba", "quadrupole_coupling_size_MHz": 22.5, "highest_NQR_line_MHz": 11.3}, "Ag1": {"Vzz_1e21_V_per_m2": 2.09, "asymmetry": 0.0}, "Ag2": {"Vzz_1e21_V_per_m2": -11.6, "asymmetry": 0.0}, "Bi": {"Vzz_1e21_V_per_m2": -54.9, "asymmetry": 0.0, "Vzz_axis": "along c", "isotope": "209Bi", "quadrupole_coupling_size_MHz": 560, "highest_NQR_line_MHz": 93.4}, "P": {"Vzz_1e21_V_per_m2": 2.28, "asymmetry": 0.0}}}, "structure": {"origin_choice": 2, "cell": {"a": 4.65, "c": 11.474}, "sites": [["Ba", "2c", 0.25, 0.25, 0.2159], ["Ag", "2a", 0.75, 0.25, 0], ["Ag", "2c", 0.25, 0.25, 0.6659], ["Bi", "2b", 0.75, 0.25, 0.5], ["P", "2c", 0.25, 0.25, 0.8797]], "relaxed_in": "r²SCAN+rVV10", "starting_structure": "a calculated one from the Open Quantum Materials Database"}, "ground_state": {"method": "r²SCAN+rVV10", "program": "dft", "energy_above_hull_meV_per_atom": 37, "magnetic_order": "none"}, "notes_on_the_results": {"notes": ["By Löwdin's projections, Bi's p orbital along the axis of Vzz holds 1.36 electrons, and the two across it 1.05 each on average. These counts move charge from anions to cations, so they compare only between sites with like neighbours, and to about 0.03 electron. In our tests such counts followed large changes of a gradient, but not always those of about 10%.", "At Ba, Ag1, Ag2 and P, a coarser mesh of k-points may change the gradient by up to a quarter, or by 0.04 × 10²¹ V/m² where it is small."]}, "run_times": {"this_property": ["r²SCAN+rVV10 single point with electric field gradients, 2 runs (10 atoms, 800 eV cutoff): 31 s (768 k-points) and 57 s (1,620 k-points) on 16 vCPUs (AMD EPYC).", "r²SCAN+rVV10 single point (10 atoms, 384 k-points): 36 s on 4 vCPUs (AMD EPYC).", "Together these used 26 vCPU-minutes."]}}